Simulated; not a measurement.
{"formula": "Na2CeYSe4", "space_group": "P2/m", "property": "band gap", "method": {"name": "HSE06, without phonons or spin–orbit coupling", "program": "dft", "known_error": "We have no test on such magnets, and in our tests on 44 magnetic insulators of 3d metals HSE06 missed the measured gap by 0.7 eV on average."}, "notes": ["The least direct gap is taken within one spin.", "Coordinates of k are in the reciprocal axes of the conventional cell.", "The remaining notes are on the crystal's structure and ground state.", "r²SCAN leaves the 4f electron of trivalent Ce at the Fermi level, which can make an insulator a metal. A partly filled 4f shell has several states in r²SCAN, and a calculation can end in one that is up to 0.1 eV per atom above the lowest.", "r²SCAN+rVV10 can choose the wrong magnetic order, or give one to a crystal that really has none."], "caution": "The crystal's structure or ground state is in some doubt; see the notes after the results.", "structure": {"cell": {"a": 7.291, "b": 4.205, "c": 7.276, "beta": 109.46}, "sites": [["Na", "1a", 0, 0, 0], ["Na", "1e", 0.5, 0.5, 0], ["Ce", "1f", 0, 0.5, 0.5], ["Y", "1g", 0.5, 0, 0.5], ["Se", "2m", 0.2549, 0, 0.7385], ["Se", "2n", 0.2631, 0.5, 0.2654]], "relaxed_in": "r²SCAN+rVV10", "starting_structure": "a calculated one from the Alexandria database"}, "values": {"band_gap_eV": 2.72, "gap_type": "between opposite spins", "valence_top_at": "Γ", "conduction_bottom_at": "zone-boundary point k = (0.5, 0.5, −0.5)", "least_direct_gap_eV": 2.76, "least_direct_gap_at": "Γ"}, "ground_state": {"method": "r²SCAN+rVV10", "program": "dft", "energy_above_hull_meV_per_atom": 6, "band_gap_eV": 0.76, "magnetic_order": "ferromagnetic", "kind_of_order_is_decided_in_this_method": false}, "notes_on_the_results": {"notes": ["The valence top is in the minority spin, and the conduction bottom in the other.", "The remaining notes are on the crystal's structure and ground state.", "The magnetic order is undecided, since the lowest states are too close to rank with confidence.", "The magnetic order is in doubt, since the runs that ranked the orders may have filled the orbitals differently."]}, "run_times": {"this_property": ["HSE06 single point with band energies (8 atoms, 45 k-points, bands at 8 k-points, spin-polarised): 2.2 min on 16 vCPUs (AMD EPYC)."]}}